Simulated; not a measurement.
{"formula": "MgB7", "space_group": "Imma", "property": "point defect", "of": {"defect": "Al on B's site", "site": ["B", "16j", 0.1557, 0.0637, 0.8368]}, "method": {"name": "r²SCAN supercell at one k-point, searched from several starting structures in PBEsol, corrected for its size, and set against HSE06's band edges", "program": "VASP 6.6.1, with our DFT code for the band edges and the permittivity, and pydefect 0.10.1 for the correction", "known_error": "This sort of defect wasn't checked systematically, but donors' levels deeper than 0.1 eV were 0.4 eV from measured ones on average, and anion vacancies' 0.6 eV; formation energies were 0.5 eV off for Schottky and Frenkel pairs, nearly all in halides, and a like calculation of neutral oxygen vacancies was 0.8 eV off."}, "notes": ["An electron that might trap itself beside it wasn't sought. Only the nearest neighbours are listed, so longer bonds may be left out.", "The remaining notes are on the crystal's structure and ground state.", "The gap in r²SCAN is typically 20 to 30% too narrow, by our tests."], "caution": "Some of these results are doubtful; see the notes after them.", "values": {"stable_charges": null, "transition_levels": null, "formation_energy_with_fermi_level_at_valence_band_top_eV": null, "formation_energy_with_fermi_level_in_mid_gap_eV": null}, "structure": {"cell": {"a": 5.957, "b": 10.437, "c": 8.1}, "sites": [["Mg", "4c", 0.25, 0.25, 0.25], ["Mg", "4e", 0, 0.25, 0.6347], ["B", "8h", 0, 0.0825, 0.1761], ["B", "8h", 0, 0.1411, 0.3843], ["B", "8h", 0, 0.1662, 0.9755], ["B", "16j", 0.1557, 0.0637, 0.8368], ["B", "16j", 0.2468, 0.078, 0.0447]], "relaxed_in": "r²SCAN", "starting_structure": "a measured one from the Crystallography Open Database"}, "ground_state": {"method": "r²SCAN", "program": "our DFT code", "energy_above_hull_meV_per_atom": 0, "magnetic_order": "none"}, "notes_on_the_results": {"notes": ["Charges from +2 to −2 were calculated, in a supercell of 128 atoms whose images lie 10.1 Å apart. There, at one mean-value k-point, away from Γ, VASP relaxed 15 defect structures with PBEsol, and then, with r²SCAN, the best at each charge that the defect held. A relaxation stops, often at its first step in the second functional, once it is predicted to gain under 4 meV more in the first or 8 meV in the second, and that gain is counted. One that runs out of steps may have up to 50 meV left. The size correction (after Kumagai and Oba) uses a static permittivity of 12 to 63 by axis. Of three sites it is on the one that is lowest at a charge of 0, by 0.17 and 1.14 eV in PBEsol. Its other charges were started only there, and on another site its levels may differ. Of the five sites that B has, only three were calculated.", "The band edges are HSE06's, by our DFT code, 2.2 eV apart. Aligned by the mean electrostatic potential, HSE06's valence-band top lies 0.46 eV below r²SCAN's, and its conduction-band bottom 0.02 eV above r²SCAN's, whose gap is 1.68 eV with the supercell's settings. Unless it is said below, a deep level stays put while those edges move, so its depth changes by that edge's shift.", "The defect's levels aren't settled, since the search for a trapped hole found only one that is spread over many atoms, whose depth this method can't give.", "What follows is what came out all the same, and none of it is settled. The states that are counted give no level in the gap.", "At a charge of 0, it has 6 B at 1.89 to 2.06 Å, where B had 6 B at 1.78 to 1.85 Å.", "Formation energy, not settled: 2.96 eV with the Fermi level in mid-gap (2.96 eV at the valence-band top and 2.96 eV at the conduction-band bottom), under the conditions of growth that favour the defect most, with chemical potentials, counted from the elements at 0 K, of −0.10 eV for Al and −0.10 eV for B, in equilibrium with solid MgAlB₄ from the Materials Project and solid MgAl₂B₂₈ from the Materials Project."]}, "run_times": {"this_property": ["Our DFT code, r²SCAN single point (32 atoms, 45 k-points): 5 s on 4 vCPUs (AMD EPYC).", "Our DFT code, HSE06 single point with band energies (32 atoms, 45 k-points, bands at 7 k-points): 78 s on 16 vCPUs (AMD EPYC).", "Our DFT code, r²SCAN single point with band energies (32 atoms, 75 k-points, bands at 4 k-points): 11 s on 4 vCPUs (Intel Xeon).", "Our DFT code, r²SCAN DFPT Γ-point phonons, permittivity and Born charges with their ground state (32 atoms, 72 k-points, further k-points of its own for the field's response): 1.8 min on 16 vCPUs (AMD EPYC).", "Our DFT code, r²SCAN DFPT Γ-point phonons with their ground state (32 atoms, 256 k-points): 62 s on 16 vCPUs (AMD EPYC).", "pydefect, finite-size charge corrections, 14 runs: 2 to 4 s each on 4 vCPUs, summing to 37 s.", "Its runs, timed or not, include those on the perfect crystal, and any on an element, but not those behind its hull of competing phases."]}}